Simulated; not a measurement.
{"formula": "RbNa2Si17", "space_group": "Fd-3m", "property": "optical response and colour of a metal", "method": {"name": "r²SCAN", "program": "dft", "known_error": "In our tests on 21 metals, its reflectance near 633 nm missed the measured one by 4 percentage points in the median, but by 19 to 28 in copper, TiN and AuAl₂, and in an earlier test by 38 in VN."}, "notes": ["The spectrum is that of independent particles, without local fields or spin–orbit coupling. The free electrons' damping isn't calculated, but taken as 0.1 eV. The transitions between bands are smeared by 0.1 eV, and their lifetimes, which would smooth peaks and dips, are left out.", "A reflectance is a flat surface's at normal incidence, and the colour is that of its mirror reflection in daylight. They and ε are means over polarisations. The film is free-standing and has that mean ε, and the sunlight is AM1.5G. The sphere is far smaller than the wavelength, and a value for a range is a mean over photon energy.", "The lowest plasmon is taken as the first energy at which ε₁ rises through zero with an ε₂ under 2, or under 5 if that zero is sharp. The strongest peak of energy loss can lie far higher. Over 8 eV ε₁ often grazes zero, so the plasmon can be many eV wide, and another zero could have counted. Its energy hasn't been tested against measurement."], "structure": {"origin_choice": 2, "cell": {"a": 14.747}, "sites": [["Rb", "8a", 0.125, 0.125, 0.125], ["Na", "16d", 0.5, 0.5, 0.5], ["Si", "8b", 0.375, 0.375, 0.375], ["Si", "32e", 0.2826, 0.2826, 0.2826], ["Si", "96g", 0.0676, 0.0676, 0.8704]], "relaxed_in": "r²SCAN", "starting_structure": "a measured one from the Crystallography Open Database"}, "values": {"unscreened_plasma_energy_of_free_electrons_eV": 2.38, "lowest_plasmon_eV": 15.66, "interband_onset_eV": null, "reflectance_percent": {"450 nm": 37, "550 nm": 30, "633 nm": 23, "650 nm": 22}, "permittivity_at_633_nm": {"ε1": 7.9, "ε2": 1.2}, "interband_ε2": {"0.5 eV": 51, "0.75 eV": 19, "1 eV": 7.6, "1.25 eV": 3.2, "1.5 eV": 2.3, "2 eV": 1.2, "3 eV": 8.7, "5 eV": 15}, "colour_CIELAB": {"L*": 61, "a*": -3, "b*": -11, "C*": 11}, "sunlight_absorbed_by_an_opaque_piece_percent": 61, "daylight_through_a_10_nm_film_percent": 65, "absorption_of_a_small_sphere_in_water_um2_per_um3": {"400 to 700 nm": 3.2, "700 to 1350 nm": 15}, "mean_interband_ε2_from_800_to_2500_nm": 13}, "ground_state": {"method": "r²SCAN", "program": "dft", "energy_above_hull_meV_per_atom": 0, "magnetic_order": "none"}, "notes_on_the_results": {"notes": ["The mean ε₁ first rises through zero at 1.37 eV, but with an ε₂ of 3.2 that is too damped to count as a plasmon. With such a loss a zero counts only if its width is under a fifth of its energy, and this one's width is 0.40 eV. The lowest zero that is sharp, or has little loss, is the plasmon at 15.66 eV.", "Up to 8 eV, the mean ε₂ of the transitions between bands has a local peak of 30 at 4.2 eV. It is already over 1 at 0.3 eV, the lowest energy that is looked at, so no onset is given. A clear window, in which it stays under 1 just above the plasmon, is looked for only where the plasmon lies under 5 eV.", "Between 0.5 and 5 eV, a small sphere of it in water absorbs with its most prominent peak at 1.23 eV, where its cross-section for each volume is 36 μm² per μm³ and ε is −3.1 + 3.6i. The sphere's plasmon needs ε₁ near −3.5 and a small ε₂.", "The remaining notes are on the crystal's structure and ground state.", "The ground state's Fermi level lies about 0.9 eV above a gap of about 1.0 eV, with 6 electrons between them for every 40 atoms."]}, "run_times": {"this_property": ["r²SCAN single point with independent-particle optics (40 atoms, 5×5×5 k-mesh, 228 empty bands): 23 min on 16 vCPUs (AMD EPYC)."]}}